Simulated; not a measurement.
{"material": "amorphous SiO₂/largely crystalline HfO₂ with an oxide layer of 75% Sr and 25% Pr", "family": "dipole layers between amorphous silica and largely crystalline hafnia", "design": {"dopant": "Sr", "codopant": "Pr", "share": 25}, "added_cations_1e14_per_cm2": {"Pr": 1.81, "Sr": 5.44}, "method": "Learned potentials made this structure. NEP89 quenched the two films, and PET-MAD relaxed them, and then, with every mass set to 25 u, melted the middle of the stack at 5000 K, held it at 3200 K for 4.5 ps, cooled it to 1400 K in 9 ps and then to 100 K, and relaxed it. r²SCAN in our DFT code at 500 eV (PAW, Γ point, dipole correction) then relaxed it for up to 12 steps, towards 0.12 eV/Å. Atoms tagged 0 stayed where the potentials put them, and those tagged 2 moved as one body. The undoped stacks' and crystalline oxides' values were calculated beforehand in our DFT code, with the same PAW files. A threshold shift is the vacuum step of a blank, which is the same stack with a layer of HfO₂, less this stack's. The learned potential is poor for open 4f shells, so it melted La in place of Pr, and only the DFT relaxation tells the two apart. There Pr is trivalent, with its 4f electrons held in the core, so their levels are left out of the gap.", "check_against_measurements": "This method missed its check: for six elements, differences between mean shifts were 0.32 V off, where 0.25 was allowed and predicting no change gives 0.44. That supports a large change's direction, and not its size. The other quantities are unchecked. No measured shift was compared for Pr. Measured with Sr alone, in other stacks: the most negative of five caps of unknown dose (Kirsch et al., Applied Physics Letters, 2008), whose shifts were 0.25 to 0.6 V in size (Sivasubramani et al., VLSI Symposium 2007).", "limits": "There is no silicon channel, gate metal or fixed charge, and the layer was put at the interface by hand. The potentials have no explicit long-range electrostatics. PET-MAD's energies favour large dipoles more than r²SCAN's do, so it probably exaggerates differences between layers. The slab's free faces can set its gap. The melt's height is fixed by an assumed volume for each oxide, which the added thickness mostly repeats.", "note": "This is one small glass. Its step scatters from glass to glass by 0.6 to 1.2 V, depending on the layer, so only the mean of many is a prediction. A state's shares are as our DFT code divides it among the atoms, and another division would give other shares.", "caution": "Some of these results are doubtful; see the notes after them.", "zero_of_the_shifts": "The blank only adds HfO₂ to HfO₂, which should shift nothing, yet its vacuum step lies 0.26 ± 0.05 V from that of the stack with no layer, for an unknown cause. So the zero of these shifts is unsure by about that much, and those from the blank were mostly more negative than the measured ones.", "threshold_shift_of_all_cells_V": {"mean": -0.888, "standard_error": 0.077, "cells": 127, "mean_from_the_stack_with_no_layer": -0.621}, "r2SCAN": {"vacuum_step_hafnia_less_silica_eV": -0.917, "slab_gap_eV": 4.29, "highest_filled_state_shares": {"Si": 0.03, "O": 0.95, "Hf": 0.0, "Sr": 0.01, "Pr": 0.01}, "lowest_empty_state_shares": {"Si": 0.0, "O": 0.4, "Hf": 0.59, "Sr": 0.01, "Pr": 0.0}, "threshold_shift_V": -1.225, "largest_force_left_eV_per_angstrom": 0.534, "dopants": {"Pr": {"effective_coordination_number": 5.18, "oxygen_bond_angstrom": 2.386, "share_of_its_oxygens_on_Si": 0.75, "share_of_its_oxygens_on_Hf": 0.25}, "Sr": {"effective_coordination_number": 5.33, "oxygen_bond_angstrom": 2.543, "share_of_its_oxygens_on_Si": 0.71, "share_of_its_oxygens_on_Hf": 0.39}}, "Si_O_Si_bridges": 39, "oxygens_on_one_Si": 18, "O_O_bonds": 0}, "structure_from_the_learned_potentials": {"cell_angstrom": [10.5, 10.5, 29.0], "elements": "Si Si O O O Si O Si Si O O Si O O Si O O O O O O Si O O Si Si Si Si O O O Si O O O O Si O Si O O O O O Si O O O Si O O Si O Si O O Si O O O Si O Si O O O O O Si O Si O Hf O Hf O O O O O O O O O Hf Hf Hf Hf O O O O O O O Hf Hf Hf O O O O O Hf Hf O O O O Hf O Hf O O O Hf O Hf Hf O Hf O O Hf O O O O Hf Hf Hf O Hf O O O O O Hf O Hf O O O O Sr O Pr O Sr Sr Sr O Sr O Pr O Sr O O O", "tags": "11010011101110000100101101000010011000100000001101111100010111110011101111111111112121212122211211222122222122221212212212121221212111212111122211111111111111111", "positions_angstrom": [[8.936, 3.962, 15.519], [5.757, 7.546, 9.35], [6.332, 1.3, 5.03], [4.699, 1.989, 11.1], [5.314, 8.679, 8.238], [4.929, 1.329, 5.884], [3.31, 0.022, 12.296], [7.609, 4.322, 10.319], [3.635, 7.697, 14.319], [9.841, 3.925, 6.757], [7.187, 2.893, 10.957], [10.06, 10.412, 11.747], [1.068, 3.501, 11.308], [1.359, 10.039, 5.277], [8.41, 9.022, 7.224], [3.289, 8.158, 5.457], [5.456, 6.79, 6.253], [8.966, 4.763, 11.192], [3.045, 9.826, 7.47], [9.927, 9.384, 6.795], [4.407, 6.732, 9.862], [8.284, 3.799, 7.219], [2.302, 1.481, 10.18], [0.736, 9.375, 11.686], [10.483, 0.13, 5.922], [9.528, 6.261, 11.559], [7.74, 1.018, 5.804], [6.879, 6.454, 6.948], [4.402, 2.863, 5.964], [0.426, 1.409, 6.792], [9.984, 0.471, 13.255], [3.821, 6.833, 6.236], [3.861, 0.31, 5.194], [3.877, 9.026, 15.227], [7.596, 1.065, 17.456], [8.003, 7.577, 6.619], [0.567, 2.962, 7.183], [3.082, 6.84, 7.714], [0.913, 2.277, 10.23], [7.867, 2.301, 6.791], [8.279, 9.181, 8.816], [9.19, 0.723, 5.051], [6.716, 6.516, 8.567], [3.444, 5.372, 5.61], [4.472, 10.071, 8.243], [1.948, 3.514, 6.609], [6.805, 1.183, 12.69], [4.164, 10.271, 9.815], [2.856, 9.693, 5.839], [0.639, 6.087, 11.691], [10.229, 1.295, 10.79], [3.43, 5.792, 8.885], [6.6, 8.215, 10.571], [6.836, 1.956, 16.305], [8.104, 3.951, 8.811], [0.556, 2.949, 8.801], [3.469, 4.04, 6.559], [9.142, 7.277, 10.351], [7.447, 10.14, 6.586], [9.666, 3.924, 16.956], [6.006, 2.357, 11.999], [4.079, 6.25, 14.924], [1.78, 4.963, 11.309], [3.089, 5.186, 12.156], [3.98, 4.497, 8.064], [5.157, 0.792, 7.417], [2.148, 5.418, 9.757], [8.625, 9.736, 11.33], [3.581, 0.83, 10.955], [7.414, 4.981, 6.523], [8.194, 8.59, 10.306], [8.878, 6.894, 12.881], [7.696, 7.266, 19.661], [0.56, 8.111, 18.098], [9.665, 4.01, 18.938], [4.411, 7.864, 12.874], [0.134, 0.477, 16.471], [5.76, 1.023, 15.576], [6.855, 8.235, 14.863], [9.815, 8.5, 15.633], [6.338, 5.83, 19.093], [9.589, 2.58, 20.354], [2.429, 9.575, 23.961], [5.927, 8.065, 20.324], [2.427, 2.891, 22.436], [2.483, 3.711, 18.606], [5.926, 8.14, 22.441], [9.702, 9.414, 17.477], [4.177, 6.737, 21.955], [2.371, 2.656, 20.362], [9.428, 9.572, 23.966], [7.676, 9.259, 22.149], [2.426, 1.515, 23.908], [9.458, 8.134, 20.376], [5.558, 3.465, 13.101], [4.179, 0.226, 23.533], [0.788, 2.406, 16.122], [8.493, 7.326, 14.774], [2.427, 6.766, 23.911], [0.677, 9.259, 22.146], [0.68, 6.738, 21.954], [9.512, 0.231, 19.22], [0.677, 4.009, 22.143], [5.927, 2.892, 22.436], [7.678, 0.225, 23.534], [2.425, 4.324, 23.962], [7.675, 6.739, 21.955], [4.077, 7.742, 17.961], [4.176, 1.488, 21.952], [7.678, 5.475, 23.534], [0.68, 1.487, 21.95], [9.427, 2.891, 22.435], [1.065, 5.18, 18.97], [5.928, 4.32, 23.965], [9.169, 5.809, 19.509], [4.177, 5.475, 23.537], [7.678, 1.487, 21.951], [7.679, 1.347, 19.528], [0.678, 5.475, 23.534], [9.428, 6.762, 23.909], [0.761, 1.132, 19.895], [4.178, 4.009, 22.148], [2.439, 7.608, 20.288], [9.427, 8.141, 22.44], [4.097, 2.446, 18.341], [4.18, 9.262, 22.144], [9.427, 1.511, 23.904], [3.93, 5.048, 18.971], [2.428, 8.142, 22.439], [4.2, 1.162, 19.884], [0.678, 0.226, 23.532], [2.463, 0.162, 19.619], [4.333, 6.96, 19.658], [0.765, 2.461, 18.33], [5.927, 9.569, 23.97], [10.232, 3.471, 14.643], [9.428, 4.322, 23.963], [5.81, 2.71, 20.313], [5.771, 3.945, 18.7], [5.934, 0.282, 19.428], [0.562, 7.012, 19.79], [5.928, 1.509, 23.903], [7.678, 4.009, 22.146], [5.924, 6.76, 23.911], [6.477, 5.337, 10.75], [2.543, 8.075, 11.392], [2.017, 7.732, 14.064], [1.354, 9.991, 14.351], [2.13, 1.623, 14.978], [5.696, 9.28, 16.992], [4.114, 2.975, 15.14], [8.924, 2.513, 12.784], [6.041, 3.324, 16.81], [5.597, 9.931, 13.572], [8.252, 5.372, 15.223], [5.31, 5.722, 12.683], [7.75, 3.295, 18.834], [2.328, 6.632, 16.67], [2.219, 3.874, 16.61], [7.949, 2.668, 15.293], [7.978, 8.382, 17.993]]}, "structure_after_r2SCAN": {"cell_angstrom": [10.5, 10.5, 29.0], "elements": "Si Si O O O Si O Si Si O O Si O O Si O O O O O O Si O O Si Si Si Si O O O Si O O O O Si O Si O O O O O Si O O O Si O O Si O Si O O Si O O O Si O Si O O O O O Si O Si O Hf O Hf O O O O O O O O O Hf Hf Hf Hf O O O O O O O Hf Hf Hf O O O O O Hf Hf O O O O Hf O Hf O O O Hf O Hf Hf O Hf O O Hf O O O O Hf Hf Hf O Hf O O O O O Hf O Hf O O O O Sr O Pr O Sr Sr Sr O Sr O Pr O Sr O O O", "tags": "11010011101110000100101101000010011000100000001101111100010111110011101111111111112121212122211211222122222122221212212212121221212111212111122211111111111111111", "positions_angstrom": [[9.443, 3.857, 15.646], [5.761, 7.548, 9.344], [6.332, 1.3, 5.03], [4.821, 1.835, 11.327], [5.314, 8.679, 8.238], [4.929, 1.329, 5.884], [3.146, -0.041, 12.277], [7.638, 4.207, 10.354], [3.781, 7.633, 14.263], [9.841, 3.925, 6.757], [7.329, 2.757, 11.037], [10.273, 10.239, 11.461], [1.006, 3.507, 11.298], [1.359, 10.039, 5.277], [8.41, 9.022, 7.224], [3.289, 8.158, 5.457], [5.456, 6.79, 6.253], [8.923, 4.742, 11.277], [3.045, 9.826, 7.47], [9.927, 9.384, 6.795], [4.413, 6.717, 9.864], [8.284, 3.799, 7.219], [2.432, 1.627, 10.212], [0.738, 9.214, 10.768], [10.483, 0.13, 5.922], [9.49, 6.25, 11.59], [7.74, 1.018, 5.804], [6.879, 6.454, 6.948], [4.402, 2.863, 5.964], [0.426, 1.409, 6.792], [10.458, 0.136, 13.032], [3.821, 6.833, 6.236], [3.861, 0.31, 5.194], [4.009, 8.81, 15.375], [8.066, 1.065, 17.636], [8.003, 7.577, 6.619], [0.567, 2.962, 7.183], [3.082, 6.84, 7.714], [0.967, 2.283, 10.21], [7.867, 2.301, 6.791], [8.279, 9.181, 8.816], [9.19, 0.723, 5.051], [6.716, 6.516, 8.567], [3.444, 5.372, 5.61], [4.472, 10.071, 8.243], [1.948, 3.514, 6.609], [6.97, 1.123, 12.887], [4.178, 10.296, 9.819], [2.856, 9.693, 5.839], [0.603, 6.091, 11.678], [10.305, 1.272, 10.732], [3.418, 5.79, 8.88], [6.593, 8.223, 10.565], [7.293, 1.939, 16.484], [8.104, 3.951, 8.811], [0.556, 2.949, 8.801], [3.469, 4.04, 6.559], [9.033, 7.202, 10.366], [7.447, 10.14, 6.586], [10.142, 3.764, 17.104], [6.174, 2.265, 12.13], [4.143, 6.151, 14.838], [1.71, 4.97, 11.27], [3.024, 5.134, 12.122], [3.98, 4.497, 8.064], [5.157, 0.792, 7.417], [2.124, 5.412, 9.73], [8.693, 9.711, 11.333], [3.608, 0.81, 11.006], [7.414, 4.981, 6.523], [8.197, 8.584, 10.304], [8.938, 6.913, 12.95], [8.274, 7.202, 19.896], [1.124, 8.035, 18.282], [10.219, 3.945, 19.094], [4.71, 7.852, 12.924], [0.63, 0.406, 16.624], [6.197, 0.988, 15.796], [7.305, 8.23, 15.221], [10.248, 8.448, 15.786], [6.873, 5.771, 19.38], [10.171, 2.552, 20.554], [3.01, 9.514, 24.177], [6.524, 8.019, 20.562], [3.008, 2.83, 22.651], [3.035, 3.665, 18.782], [6.508, 8.078, 22.657], [10.255, 9.315, 17.655], [4.758, 6.675, 22.171], [2.943, 2.616, 20.565], [10.01, 9.51, 24.182], [8.258, 9.197, 22.364], [3.008, 1.454, 24.124], [10.043, 8.06, 20.594], [5.76, 3.441, 13.18], [4.76, 0.164, 23.749], [1.309, 2.349, 16.312], [8.904, 7.288, 14.902], [3.009, 6.704, 24.127], [1.259, 9.197, 22.361], [1.262, 6.676, 22.17], [10.068, 0.2, 19.384], [1.258, 3.947, 22.359], [6.509, 2.83, 22.652], [8.26, 0.163, 23.75], [3.006, 4.262, 24.178], [8.257, 6.677, 22.171], [4.775, 7.785, 18.245], [4.758, 1.426, 22.168], [8.259, 5.414, 23.75], [1.261, 1.425, 22.166], [10.009, 2.829, 22.651], [1.604, 5.096, 19.194], [6.51, 4.258, 24.18], [9.723, 5.747, 19.663], [4.758, 5.414, 23.752], [8.26, 1.425, 22.167], [8.237, 1.308, 19.717], [1.26, 5.413, 23.749], [10.009, 6.7, 24.124], [1.316, 1.097, 20.1], [4.759, 3.948, 22.363], [3.012, 7.512, 20.478], [10.009, 8.079, 22.655], [4.669, 2.419, 18.559], [4.762, 9.2, 22.36], [10.009, 1.449, 24.12], [4.467, 5.052, 19.062], [3.01, 8.08, 22.654], [4.748, 1.136, 20.103], [1.26, 0.164, 23.747], [3.019, 0.136, 19.808], [4.948, 6.895, 19.902], [1.322, 2.395, 18.514], [6.508, 9.508, 24.186], [10.687, 3.26, 14.765], [10.01, 4.26, 24.178], [6.362, 2.674, 20.531], [6.316, 3.897, 18.911], [6.487, 0.253, 19.651], [1.131, 6.93, 19.997], [6.51, 1.448, 24.119], [8.26, 3.948, 22.361], [6.506, 6.699, 24.126], [6.414, 5.146, 10.674], [2.634, 8.135, 11.38], [2.224, 7.831, 13.806], [1.675, 10.01, 14.516], [2.63, 1.565, 15.144], [6.311, 9.332, 17.288], [4.577, 2.981, 15.319], [9.196, 2.267, 12.879], [6.555, 3.331, 16.998], [5.971, 9.774, 13.843], [8.883, 5.333, 15.388], [5.187, 5.582, 12.516], [8.293, 3.249, 19.05], [3.075, 6.784, 16.964], [2.736, 3.79, 16.804], [8.359, 2.63, 15.404], [8.528, 8.365, 18.248]]}, "notes_on_the_results": {"known_limit": "Where our DFT code holds a lanthanide's 4f shell in the core, it uses pslibrary's PAW files with an added f projector. That projector was set by agreement with VASP, so a repeat in VASP isn't wholly independent. "}, "run_times": ["melt and quench of 2 cells with the learned potential PET-MAD, 64 runs (161 atoms): 2,069 to 5,123 s each on 4 vCPUs (AMD EPYC, Intel Xeon).", "r²SCAN relaxation in our DFT code, 127 runs (161 atoms): 134 to 1,292 s each on 16 vCPUs (AMD EPYC, Intel Xeon).", "HSE06 single point in our DFT code, 4 runs (161 atoms): 418 to 782 s each on 16 vCPUs (AMD EPYC, Intel Xeon)."]}